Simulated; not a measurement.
{"material": "amorphous Al₅₁Hf₂₉Ti₂₀ oxide", "family": "amorphous high-κ oxides", "design": {"base": "Al", "second": "Hf", "second_percent": 29, "third": "Ti", "third_percent": 20, "fourth": null, "fourth_percent": 0, "nitrogen": 0}, "nominal_atomic_percent": {"Al": 18.58, "Hf": 10.56, "O": 63.57, "Ti": 7.29}, "method": "One cell of this glass, which learned potentials quenched from the melt and DFT then relaxed. One cell's values scatter about the glass's. Springs kept the hot anions from pairing. So fast a quench leaves more disorder than a real glass has, and the composition may really crystallise or unmix. VASP then calculated the cells in r²SCAN+rVV10 at one k-point, without spin. A cell counts as relaxed if no force is over 0.15 eV/Å. A learned potential proposes how the ions follow a strain or a field, and directions in which it slides are pinned. That can leave one cell's modulus a fifth too high. The moduli are Voigt's averages, an upper bound. Neighbours are counted within 1.32 times the cation's usual distance to its three nearest anions, and their means are over the cations. The mean bond length averages each kind of bond's median. The formation energy is from the elements' crystals and molecules, whose runs had their own cutoff and k-meshes, with no correction. The electrons' responses are plain r²SCAN's. The spectrum is of independent electrons on a finer mesh, with the empty bands raised by HSE06's shift. Tauc's line is fitted where α is 30,000 to 200,000 per cm, and no gap is given where it ends well below the cells' lowest transitions. The index is at 633 nm, from ε∞ in a finite field, with that spectrum's dispersion.", "check_against_measurements": {"summary": "Against measurements on dense films and bulk glasses of oxides and oxynitrides, this method's mean error, and its root-mean-square error in a change, were: density 1% low and 5% (45 cases); Young's modulus 18% low and 21% (29 cases); index 1% high and 3% (34 cases); dielectric constant κ 3% low and 37% (76 cases); Tauc gap 13% low and 23% (31 cases, and 1 with no value). Over amorphous materials of all sorts, they were 1% high and 2% for 50 bond lengths, and 1% high and 13% for 53 coordination numbers. No formation energy or thermal conductivity was compared.", "properties": {"density": {"bar": "met", "least_change_taken_as_resolved": "12%"}, "Young's modulus": {"bar": "missed, with an error in a change of 21% (23% among films), against a bar of 11% and 64% for predicting no change", "least_change_taken_as_resolved": "26%"}, "refractive index": {"bar": "missed, with an error in a change of 4.1% among films, against a bar of 3.5% and 19% for predicting no change", "least_change_taken_as_resolved": "7%"}, "dielectric constant κ": {"bar": "missed, with an error in a change of 37% (45% among films), against a bar of 15% and 90% for predicting no change", "least_change_taken_as_resolved": "57%"}, "Tauc gap": {"bar": "missed, with an error in a change of 23%, against a bar of 9% and 39% for predicting no change", "least_change_taken_as_resolved": "26%"}, "mean bond length": {"bar": "missed, with an error in a change of 2.7% among films, against a bar of 2% and 22% for predicting no change", "least_change_taken_as_resolved": "4%"}, "mean coordination number": {"bar": "missed, with an error in a change of 13% (15% among films), against a bar of 10% and 69% for predicting no change", "least_change_taken_as_resolved": "17%"}}}, "atoms_in_the_cell": {"Al": 18, "Hf": 10, "O": 61, "Ti": 7}, "density_g_per_cm3": 5.287, "youngs_modulus_gpa": 150.879, "mean_coordination": 5.229, "mean_bond_length_angstrom": 1.93, "formation_energy_ev_per_atom": -3.383, "static_dielectric_constant": 11.837, "refractive_index": 1.929, "tauc_gap_ev": 4.438, "bulk_modulus_gpa": 122.832, "shear_modulus_gpa": 58.242, "electronic_dielectric_constant": 3.609, "hse06_gap_between_levels_at_gamma_ev": 4.513, "failures": [], "structure_from_the_learned_potential": {"cubic_cell_side_angstrom": 10.414, "positions_angstrom": {"Al": [[8.662, 8.988, 6.446], [2.862, 6.384, 0.064], [8.301, 5.276, 0.941], [5.264, 4.636, 0.599], [8.758, 5.801, 6.743], [0.183, 5.044, 9.174], [1.053, 0.043, 7.216], [7.228, 3.824, 8.912], [8.895, 9.397, 3.406], [9.256, 9.799, 0.448], [4.96, 3.205, 6.008], [7.84, 2.076, 0.459], [9.797, 2.777, 7.03], [3.324, 1.9, 2.261], [2.084, 3.696, 5.088], [8.145, 7.11, 9.22], [3.644, 0.896, 4.729], [2.092, 9.336, 9.769]], "Hf": [[4.425, 1.643, 9.272], [6.156, 3.19, 3.224], [5.834, 6.361, 7.202], [3.706, 9.09, 6.836], [1.1, 9.717, 4.372], [9.523, 2.45, 4.052], [0.822, 1.586, 9.992], [3.672, 5.225, 3.062], [6.518, 9.512, 9.04], [5.889, 0.227, 1.732]], "O": [[3.408, 2.501, 5.542], [2.352, 0.244, 6.04], [6.306, 2.283, 5.213], [3.727, 6.962, 7.213], [10.256, 9.732, 6.144], [9.837, 0.526, 3.66], [10.371, 8.471, 3.453], [7.542, 10.165, 7.287], [8.82, 7.474, 7.411], [5.472, 2.003, 7.476], [5.69, 8.211, 6.363], [0.357, 1.537, 7.938], [5.491, 9.062, 2.927], [1.877, 9.116, 8.026], [5.752, 3.375, 9.792], [9.128, 5.795, 2.386], [9.589, 5.861, 5.17], [8.149, 9.556, 1.843], [7.991, 3.824, 3.986], [8.257, 3.718, 10.367], [4.91, 4.272, 4.406], [7.158, 5.935, 5.773], [2.878, 8.07, 0.128], [1.918, 2.117, 1.178], [3.088, 3.081, 8.783], [4.413, 3.631, 1.828], [2.455, 0.531, 3.411], [2.352, 4.794, 6.558], [4.62, 9.927, 5.217], [2.067, 5.438, 4.279], [4.668, 10.086, 8.362], [6.408, 7.58, 8.698], [8.437, 8.885, 9.63], [8.785, 1.827, 5.851], [7.831, 9.019, 4.815], [4.715, 6.325, 1.628], [2.424, 3.32, 3.245], [8.049, 2.629, 7.938], [9.895, 4.521, 7.591], [7.476, 5.417, 8.242], [6.717, 4.558, 1.745], [2.552, 0.658, 9.463], [1.807, 5.736, 9.116], [0.479, 3.004, 5.424], [4.924, 4.541, 7.186], [6.874, 7.051, 3.347], [7.246, 6.69, 0.472], [4.295, 6.825, 4.467], [2.227, 5.421, 1.459], [6.65, 0.904, 10.115], [10.158, 3.374, 2.415], [0.549, 3.642, 10.213], [0.576, 9.872, 0.102], [5.78, 8.991, 0.488], [9.43, 6.063, 9.971], [2.168, 8.212, 5.38], [4.805, 1.474, 3.284], [9.303, 1.173, 0.222], [4.32, 1.106, 0.871], [4.255, 5.498, 9.741], [7.24, 1.776, 2.112]], "Ti": [[5.919, 8.256, 4.541], [2.801, 6.551, 5.565], [1.248, 3.802, 1.635], [8.314, 5.719, 3.952], [6.111, 7.522, 1.65], [7.134, 1.511, 6.708], [3.228, 4.752, 8.202]]}}, "structure_relaxed_by_dft": {"cubic_cell_side_angstrom": 10.4, "positions_angstrom": {"Al": [[8.648, 8.98, 6.442], [2.842, 6.377, 0.063], [8.291, 5.269, 0.938], [5.255, 4.633, 0.6], [8.745, 5.79, 6.737], [0.177, 5.033, 9.152], [1.053, 0.036, 7.196], [7.209, 3.808, 8.898], [8.883, 9.368, 3.398], [9.257, 9.786, 0.458], [4.947, 3.198, 6.004], [7.853, 2.076, 0.491], [9.779, 2.763, 7.003], [3.33, 1.916, 2.252], [2.068, 3.688, 5.077], [8.137, 7.105, 9.21], [3.638, 0.891, 4.72], [2.097, 9.32, 9.76]], "Hf": [[4.413, 1.634, 9.263], [6.144, 3.198, 3.223], [5.829, 6.345, 7.198], [3.703, 9.074, 6.834], [1.099, 9.699, 4.345], [9.482, 2.44, 4.029], [0.826, 1.585, 9.967], [3.659, 5.225, 3.06], [6.518, 9.508, 9.041], [5.893, 0.23, 1.744]], "O": [[3.397, 2.496, 5.528], [2.356, 0.235, 6.021], [6.302, 2.299, 5.204], [3.726, 6.95, 7.207], [10.244, 9.709, 6.129], [9.815, 0.513, 3.651], [10.364, 8.449, 3.417], [7.532, 10.145, 7.285], [8.808, 7.464, 7.404], [5.46, 1.998, 7.465], [5.677, 8.197, 6.356], [0.362, 1.534, 7.914], [5.482, 9.051, 2.924], [1.886, 9.1, 8.013], [5.731, 3.37, 9.779], [9.129, 5.78, 2.382], [9.587, 5.866, 5.166], [8.124, 9.546, 1.84], [7.979, 3.834, 3.991], [8.239, 3.71, 10.353], [4.892, 4.274, 4.407], [7.149, 5.917, 5.769], [2.873, 8.063, 0.161], [1.935, 2.139, 1.155], [3.071, 3.075, 8.77], [4.412, 3.626, 1.838], [2.454, 0.539, 3.393], [2.34, 4.782, 6.551], [4.63, 9.919, 5.216], [2.06, 5.425, 4.284], [4.667, 10.068, 8.356], [6.404, 7.576, 8.681], [8.432, 8.873, 9.628], [8.766, 1.799, 5.832], [7.826, 9.001, 4.811], [4.721, 6.304, 1.631], [2.413, 3.323, 3.233], [8.036, 2.63, 7.908], [9.88, 4.509, 7.57], [7.464, 5.405, 8.233], [6.713, 4.553, 1.743], [2.554, 0.651, 9.451], [1.797, 5.741, 9.094], [0.46, 2.995, 5.398], [4.915, 4.526, 7.187], [6.867, 7.047, 3.344], [7.231, 6.677, 0.465], [4.283, 6.83, 4.463], [2.22, 5.413, 1.453], [6.664, 0.909, 10.125], [10.114, 3.331, 2.374], [0.546, 3.637, 10.184], [0.585, 9.856, 0.097], [5.77, 8.983, 0.494], [9.418, 6.053, 9.957], [2.165, 8.201, 5.365], [4.803, 1.475, 3.287], [9.306, 1.172, 0.233], [4.327, 1.116, 0.871], [4.24, 5.494, 9.731], [7.251, 1.777, 2.145]], "Ti": [[5.898, 8.254, 4.544], [2.786, 6.542, 5.568], [1.229, 3.797, 1.627], [8.308, 5.726, 3.95], [6.101, 7.516, 1.646], [7.12, 1.505, 6.688], [3.218, 4.742, 8.192]]}}, "run_times": ["melt and quench on the learned potential PET-MAD-S 1.6 (with VASP's single points, to correct its pressure), 6 runs (96 to 99 atoms): 5,063 to 6,967 s each on 4 vCPUs (AMD EPYC).", "r²SCAN+rVV10 relaxation in VASP, 6 runs (96 to 99 atoms): 294 to 1,549 s each on 16 vCPUs (AMD EPYC, Intel Xeon).", "r²SCAN response to a field in VASP, 4 runs (96 to 99 atoms): 639 to 1,343 s each on 16 vCPUs (AMD EPYC, Intel Xeon).", "r²SCAN+rVV10 force constants in VASP, 4 runs (96 to 99 atoms): 699 to 1,108 s each on 16 vCPUs (AMD EPYC, Intel Xeon).", "r²SCAN+rVV10 elastic constants in VASP, 6 runs (96 to 99 atoms): 938 to 1,417 s each on 16 vCPUs (AMD EPYC, Intel Xeon).", "HSE06 levels in VASP, 4 runs (96 to 99 atoms): 144 to 185 s each on 16 vCPUs (AMD EPYC, Intel Xeon).", "r²SCAN optical spectrum in VASP, 4 runs (96 to 99 atoms): 514 to 1,039 s each on 16 vCPUs (AMD EPYC, Intel Xeon)."]}